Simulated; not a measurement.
{"fragment": "Cl", "formula": "Cl", "face": "C54-TiSi₂(111)", "about": "Part of a network of reactions for the thermal atomic layer deposition of TiSi2 on itself. The slab was cut from the crystal at rev-vdW-DF2's lattice (a = 4.805, b = 8.267, c = 8.541 Å), and is 6.9 Å thick, with its lowest 42% of atoms held and Si outermost. In rev-vdW-DF2 it had the lowest surface energy of 26 endings of 9 low-index faces that aren't polar, each in its smallest cell, at chemical potentials midway between those of the film's equilibria with its two neighbouring solids. In rev-vdW-DF2's tests of this slab with Cl, CO and an adatom, a finer k-mesh than the energies' moved an energy of adsorption by up to 0.01 eV (1.1%), a wider cell (where the site was the same) by 0.006 eV (0.5%), and more held layers by 0.04 eV (3.5%), where the percentages are of those energies' mean size. The film is taken to be this form of the crystal, though it may grow in another, or be amorphous.", "method": "Plane-wave PAW DFT. rev-vdW-DF2 made the structures and vibrations, from starts that learned potentials proposed, and r²SCAN+rVV10, optB88-vdW and RPBE are single points on those structures. optB88-vdW is close kin to rev-vdW-DF2, so their agreement shows little, and RPBE has no dispersion, so it binds large fragments too weakly. A star marks what is adsorbed. Each fragment is alone in its cell on a clean face, where a film that grows is crowded and rough. Energies are electronic, with no zero-point energy unless they say so. The slab is Ti24Si48, with its lowest 30 atoms held, in a cell of 1.36 nm² by 22.5 Å, with a dipole correction. Its k-mesh is 2×2 shifted for structures and 3×3 for energies, which are extrapolated from a Gaussian smearing of 0.2 eV. Each energy had a search for lower electronic states. rev-vdW-DF2's also tested for a magnet, and the other methods have spin only where it found one. Free molecules and solids were relaxed in rev-vdW-DF2 too, in cells and meshes of their own, and each method has one cutoff for them and the slab. Atoms count as bonded within 1.22 times the sum of their covalent radii plus 0.1 Å, and hollows of different stacking aren't told apart. Wavenumbers are with the slab held still, so by the reduced mass the stretch of a bond to one of its atoms is too low, by up to about half where that atom is much the lighter.", "search": "The learned potential PET-MAD relaxed 32 starts, which were made by docking it at random sites. Another learned potential relaxed 48 more starts. DFT relaxed 5 of the proposed structures.", "known_errors": ["Against 9 binding energies of H, O and small molecules on Ru, Rh and Ir, derived from measurements, the mean absolute error was 0.33 eV (29% of the mean size) in rev-vdW-DF2, 0.49 (43%) in r²SCAN+rVV10, 0.33 (29%) in optB88-vdW and 0.29 (25%) in RPBE. In rev-vdW-DF2, all of them were too strong. RPBE's error is mostly that of NH₃ and two alkanes, which it binds too weakly or not at all. In rev-vdW-DF2, 7 differences between them of over 0.2 eV (0.61 on average) were 25% off, and 100% had the right sign. So rev-vdW-DF2 missed our pass mark (0.2 eV and 25%, with differences under 50% off and 85% right in sign). Trends between faces are barely tested. No measured case had a halogen, a precursor or a large ligand, or was on Mo or a compound.", "A random 75 early fragments were searched again, about three times as hard and from another seed. In rev-vdW-DF2 that found a state over 0.1 eV lower (3% of a mean formation energy) in 6 of them, by at most 0.8 eV. The larger ones among them had had about 50 to 65 starts on PET-MAD, where later ones have 112."], "adsorption_energy_eV": {"reaction": "Cl(g) → Cl*", "unpaired_electrons_in_the_gas": 1, "rev-vdW-DF2": -3.3, "r²SCAN+rVV10": -3.32, "optB88-vdW": -3.25, "RPBE": -2.87, "range": "0.45 eV, 14% of their mean size (0.07 eV without RPBE)", "signs": "agree"}, "formation_energy_eV": {"reaction": "HCl(g) → Cl* + 0.5 H2(g)", "rev-vdW-DF2": -1.02, "r²SCAN+rVV10": -1.05, "optB88-vdW": -1.05, "RPBE": -0.67, "range": "0.38 eV, 40% of their mean size (0.03 eV without RPBE)", "signs": "agree"}, "desorption": {"about": "Whole, by detailed balance with an ideal gas, assuming that every collision sticks with no barrier, on 15 sites a nm². It may react sooner. The adsorbate's atoms vibrate harmonically on a rigid slab, with imaginary modes and those under 50 cm⁻¹ raised to that, which understates the entropy of what is loosely bound.", "°C": [200, 300, 400], "rev-vdW-DF2_zero_point_change_on_adsorbing_eV": 0.03, "free_energy_of_adsorption_at_10_Pa_eV": {"rev-vdW-DF2": [-2.32, -2.12, -1.91], "r²SCAN+rVV10": [-2.34, -2.14, -1.93], "optB88-vdW": [-2.27, -2.07, -1.87], "RPBE": [-1.89, -1.69, -1.49]}, "log10_rate_constant_per_s": {"rev-vdW-DF2": [-20.5, -14.5, -10.3], "r²SCAN+rVV10": [-20.8, -14.7, -10.4], "optB88-vdW": [-20.1, -14.1, -10.0], "RPBE": [-16.0, -10.8, -7.1], "range": [4.8, 3.9, 3.3], "range_without_RPBE": [0.7, 0.6, 0.4]}}, "in_rev-vdW-DF2": {"bonded": "Cl to 1 Si and 1 Ti", "bonds_to_the_slab_Å": {"Cl1–Si(s)": [2.21], "Cl1–Ti(s)": [2.71]}, "bader_charge_e": -0.7, "work_function_eV": {"clean": 4.68, "with_it": 4.77}, "d_band_centre_of_the_bonded_atoms_when_clean_eV": 1.13, "largest_move_of_a_slab_atom_Å": 0.19, "wavenumbers_cm-1": "74 97 238", "poses_and_their_eV_above_it_on_the_structures_mesh": [["Cl to 1 Si and 1 Ti", 0.0], ["Cl to 1 Si and 1 Ti", 0.02], ["Cl to 1 Si", 0.07], ["Cl to 1 Si and 1 Ti", 0.09]], "structure_Å": "Cl1 0.00 0.00 1.61; Ti(s) 0.65 0.64 -0.94; Si(s) -0.95 -1.18 0.00"}, "run_times": ["a search for a fragment's poses with the learned potential PET-MAD (73 atoms): 40 s on 16 vCPUs (AMD EPYC).", "relaxations with a learned potential, and not DFT (73 atoms): 2 s on one shared H100.", "rev-vdW-DF2 relaxation of a slab, 6 runs (72 to 73 atoms): 25 to 92 s each on 16 vCPUs (AMD EPYC).", "rev-vdW-DF2 single point on a slab, with a search for lower electronic states, 3 runs (72 to 73 atoms): 15 to 232 s each on 16 vCPUs (AMD EPYC).", "r²SCAN+rVV10 single point on a slab, with a search for lower electronic states, 2 runs (72 to 73 atoms): 68 to 114 s each on 16 vCPUs (AMD EPYC).", "optB88-vdW single point on a slab, with a search for lower electronic states, 2 runs (72 to 73 atoms): 23 to 58 s each on 16 vCPUs (AMD EPYC).", "RPBE single point on a slab, with a search for lower electronic states, 2 runs (72 to 73 atoms): 31 to 32 s each on 16 vCPUs (AMD EPYC).", "rev-vdW-DF2 force constants of an adsorbate by finite differences in the DFT code (73 atoms): 77 s on 16 vCPUs (AMD EPYC)."]}